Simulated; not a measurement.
{"formula": "CdZn4Te5", "space_group": "P3m1", "property": "orbital make-up of the electronic states", "method": {"name": "r²SCAN+rVV10, with Löwdin's projections of the states", "program": "our DFT code", "known_error": "In our tests on 61 crystals, our DFT code and VASP agreed within 0.05 eV on a centre and 1 point on a share nine times in ten, but another choice of orbitals often changes a share by 10 to 60% of itself, and typically moves a centre by 0.1 eV, or by 0.3 for an early metal's d and 0.7 for a metal's p."}, "notes": ["Our DFT code projects the states on free atoms' orbitals, made orthogonal by Löwdin's method, and our own script averages over energy, so counts and shares are approximate.", "A shell's centre is the mean energy of the middle 80% of its filled states, over all its element's atoms, and its marks are the means around their 10% and 90% points. Its count includes its share of the bonds, so a formally empty shell has one too.", "In our tests against measurement (in arXiv:1505.05245 and arXiv:2007.11150), r²SCAN put the d states of Zn and Cd 1.6 to 3.2 eV too high.", "Energies are from the valence-band top, and states are counted down to −17 eV. A shell may have gaps between its marks, so its centre is a mean and needn't be a level. Weight in a distant band can pull a mark far out, and the centre too.", "The shares of the highest filled and the lowest empty state are means over any states that are degenerate with them. Those within 0.3 eV can differ, since a flatter band nearby can outweigh that state.", "These states are calculated without spin–orbit coupling, which would split Te 5p.", "The remaining notes are on the crystal's structure and ground state.", "The gap in r²SCAN+rVV10 is typically 20 to 30% too narrow, by our tests.", "With spin–orbit coupling a gap in r²SCAN+rVV10 is usually too narrow, so it needn't be nearer the real one than the gap without."], "caution": "Some of these results are doubtful; see the notes after them.", "values": {"filled_shells": {"Cd 4d": {"electrons_per_atom": 10.0, "centre_eV": -8.6, "lower_mark_eV": -8.8, "upper_mark_eV": -8.3}, "Zn 3d": {"electrons_per_atom": 10.0, "centre_eV": -7.15, "lower_mark_eV": -7.3, "upper_mark_eV": -6.9}, "Te 5s": {"electrons_per_atom": 1.9, "centre_eV": -11.35, "lower_mark_eV": -11.9, "upper_mark_eV": -8.0}, "Te 5p": {"electrons_per_atom": 5.1, "centre_eV": -2.61, "lower_mark_eV": -5.4, "upper_mark_eV": -1.1}}, "shares_within_0.3_eV_of_the_valence_band_top_percent": {"Te 5p": 93, "Cd 4d": 3, "Zn 3d": 1, "the rest": 3}, "shares_within_0.3_eV_of_the_conduction_band_bottom_percent": {"Te 5s": 23, "Te 5p": 13, "the rest": 64}, "shares_of_the_highest_filled_state_percent": {"Te 5p": 94, "Cd 4d": 3, "Zn 3d": 1, "the rest": 2}, "shares_of_the_lowest_empty_state_percent": {"Te 5s": 31, "Te 5p": 2, "the rest": 68}}, "structure": {"cell": {"a": 4.34, "c": 35.983}, "sites": [["Cd", "1a", 0, 0, 0], ["Cd", "1a", 0, 0, 0.2073], ["Zn", "1a", 0, 0, 0.4069], ["Zn", "1a", 0, 0, 0.602], ["Zn", "1a", 0, 0, 0.7971], ["Zn", "1b", "1/3", "2/3", 0.1017], ["Zn", "1b", "1/3", "2/3", 0.3093], ["Zn", "1b", "1/3", "2/3", 0.5044], ["Zn", "1b", "1/3", "2/3", 0.6995], ["Zn", "1b", "1/3", "2/3", 0.8944], ["Te", "1a", 0, 0, 0.0779], ["Te", "1a", 0, 0, 0.2852], ["Te", "1a", 0, 0, 0.4802], ["Te", "1a", 0, 0, 0.6754], ["Te", "1a", 0, 0, 0.8705], ["Te", "1b", "1/3", "2/3", 0.1748], ["Te", "1b", "1/3", "2/3", 0.3827], ["Te", "1b", "1/3", "2/3", 0.5778], ["Te", "1b", "1/3", "2/3", 0.7729], ["Te", "1b", "1/3", "2/3", 0.9675]], "relaxed_in": "r²SCAN+rVV10", "starting_structure": "a calculated one from the Alexandria database"}, "ground_state": {"method": "r²SCAN+rVV10", "program": "our DFT code", "energy_above_hull_meV_per_atom": 18, "magnetic_order": "none"}, "notes_on_the_results": {"notes": ["The rest of the states lies in shells that aren't named, such as most elements' outer s, or in no orbital, as between the atoms. At the conduction-band bottom it is so large that the named shells are a poor description. Most metals' empty p shells aren't projected on, so their neighbours' counts and shares take in part of that weight.", "The remaining notes are on the crystal's structure and ground state.", "The ground state's band edges weren't searched for again with spin–orbit coupling, so its gap with that may be too wide."]}, "run_times": {"this_property": ["Our DFT code, r²SCAN+rVV10 single point with density of states (20 atoms, 147 k-points, 675-point k-mesh for the density of states): 1.9 min on 16 vCPUs (AMD EPYC)."]}}